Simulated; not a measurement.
{"formula": "BaCa2Si3O9", "space_group": "P-1", "property": "effective masses", "method": {"name": "r²SCAN without spin–orbit coupling or phonons, as the bare bands' conductivity masses, averaged over each edge's carriers at 300 K", "program": "The DFT code and BoltzTraP2 26.3.1", "known_error": "We have no test on bands as narrow as its holes', whose masses depend strongly on the functional, and whose real carriers often hop as small polarons, while in our tests the electrons' masses of 12 semiconductors were 8% off HSE06's."}, "notes": ["A carrier's mass is the harmonic mean over directions.", "The distance to the next band is the least at one k-point, among the states within 0.1 eV of the edge.", "Values are capped at 50 mₑ. A heavier mass is only rough, and the interpolation's noise can make it far too light.", "The remaining notes are on the crystal's structure and ground state.", "The gap in r²SCAN is typically 20 to 30% too narrow, by our tests."], "values": {"electron_mass_mₑ": 0.46, "electron_masses_by_direction_mₑ": {"at 20° from b": 0.44, "at 29° from c": 0.47, "at 19° from the normal to the bc plane": 0.48}, "electron_density_of_states_mass_mₑ": 0.46, "effective_density_of_conduction_states_at_300_K_per_cm3": 7.8e+18, "conduction_bottom_at": "Γ", "distance_to_the_next_conduction_band_eV": 1.02, "hole_mass_mₑ": 4.2, "hole_masses_by_direction_mₑ": {"at 38° from a": 1.4, "at 16° from c": "over 50", "at 37° from the normal to the bc plane": "over 50"}, "hole_density_of_states_mass_mₑ": 11, "effective_density_of_valence_states_at_300_K_per_cm3": 9.4e+20, "valence_top_at": "Γ", "distance_to_the_next_valence_band_eV": 0.34}, "structure": {"cell": {"a": 6.693, "b": 6.759, "c": 9.622, "alpha": 88.28, "beta": 69.79, "gamma": 77.73}, "sites": [["Ba", "2i", 0.1691, 0.4515, 0.1514], ["Ca", "2i", 0.2261, 0.9379, 0.8277], ["Ca", "2i", 0.2749, 0.2208, 0.4891], ["Si", "2i", 0.2306, 0.7351, 0.4809], ["Si", "2i", 0.2917, 0.9413, 0.1951], ["Si", "2i", 0.3766, 0.4036, 0.7764], ["O", "2i", 0.0385, 0.6407, 0.5866], ["O", "2i", 0.138, 0.8618, 0.3548], ["O", "2i", 0.1534, 0.0087, 0.0892], ["O", "2i", 0.2275, 0.601, 0.8755], ["O", "2i", 0.2337, 0.2669, 0.7366], ["O", "2i", 0.337, 0.8729, 0.5557], ["O", "2i", 0.4001, 0.1134, 0.2328], ["O", "2i", 0.4252, 0.5454, 0.3722], ["O", "2i", 0.4826, 0.7298, 0.1242]], "relaxed_in": "r²SCAN", "starting_structure": "a measured one from the Crystallography Open Database"}, "ground_state": {"method": "r²SCAN", "program": "dft", "energy_above_hull_meV_per_atom": 0, "magnetic_order": "none"}, "notes_on_the_results": {"notes": ["Holes, whose edge lies at Γ: 1.44 mₑ at 38° from a, 52 at 16° from c and 140 at 37° from the normal to the bc plane, with a harmonic mean of 4.15. Their density-of-states mass, with all bands and valleys, is 11.2 mₑ. At the edge's own wavevector, the next band lies 0.47 eV lower. Among the states within 0.1 eV of the edge, that vertical distance falls to about 0.34 eV."]}, "run_times": {"this_property": ["r²SCAN single point with band energies, 6 runs (30 atoms, 24 k-points): from 7 s (bands at 1 k-point) to 42 s (bands at 320 k-points) on 16 vCPUs (AMD EPYC), summing to 2.4 min.", "BoltzTraP2, band interpolation and Boltzmann transport (30 atoms, 4 bands, 602 irreducible k-points): 5 s on 4 vCPUs (Intel Xeon).", "Together these used 39 vCPU-minutes."]}}